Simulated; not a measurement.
{"formula": "Ca2InSbP", "space_group": "P2_1/m", "property": "relaxed structure and formation energy", "method": {"name": "r²SCAN+rVV10", "program": "dft"}, "notes": ["A learned potential took the relaxation's first steps, and DFT finished it. No distortion of lower symmetry was looked for, except any that an order of spins or orbitals brings, so the crystal may be unstable against one.", "The values with spin–orbit coupling rest on a further run, with no atom moved. All the others leave it out.", "The hull is built from a list of measured and predicted phases of these elements, in the same method. Most of those were relaxed by a learned potential and then loosely by DFT, which in a few left the potential's cell as it was.", "The states at the Fermi level are averaged over about 0.1 eV.", "A label such as Ca1 counts that element's sites, in the structure's order.", "Our list of phases has no other structure of this formula, so none was compared."], "caution": "Some of these results are doubtful; see the notes after them.", "values": {"formation_energy_eV_per_atom": -0.939, "energy_above_hull_meV_per_atom": 86, "cohesive_energy_eV_per_atom": 3.62, "band_gap_eV": 0.0, "states_at_fermi_level_per_eV_per_atom": 0.16, "unenhanced_sommerfeld_coefficient_mJ_per_K2_per_mol_of_atoms": 0.37, "density_g_per_cm3": 4.39, "volume_Å3_per_atom": 26.28, "magnetic_order": "none", "formation_energy_with_spin_orbit_eV_per_atom": -0.94, "band_gap_with_spin_orbit_eV": 0.0, "states_at_fermi_level_with_spin_orbit_per_eV_per_atom": 0.16, "dimensions_of_bonding": 3, "is_polar": false, "nearest_neighbours_Å": {"In–P": 2.57, "Ca–P": 2.9, "In–Sb": 3.14}, "neighbours": {"Ca1": "3 P (1 at 2.91 and 2 at 3.02 Å), 1 In at 3.08 Å and 2 Sb at 3.38 Å", "Ca2": "3 P (2 at 2.90 and 1 at 3.26 Å), 1 In at 3.22 Å and 3 Sb (2 at 3.27 and 1 at 3.29 Å)", "In": "1 P at 2.57 Å, 2 In at 2.95 Å, 4 Ca (1 at 3.08, 1 at 3.22 and 2 at 3.49 Å) and 3 Sb (2 at 3.14 and 1 at 3.68 Å)", "Sb": "3 In (2 at 3.14 and 1 at 3.68 Å), 5 Ca (2 at 3.27, 1 at 3.29 and 2 at 3.38 Å) and 2 Sb at 3.31 Å", "P": "1 In at 2.57 Å and 6 Ca at 2.90 to 3.26 Å"}, "shortest_distances_of_other_pairs_Å": {"Ca–Ca": 3.69}, "lowest_mixture_of_other_formulas": [{"formula": "Ca11InSb9", "space_group": "Iba2", "share_of_atoms": 0.467, "formation_energy_eV_per_atom": -1.172, "structure_is_from": "the Materials Project"}, {"formula": "CaIn2P2", "space_group": "P6_3/mmc", "share_of_atoms": 0.3, "formation_energy_eV_per_atom": -0.772, "structure_is_from": "the Materials Project"}, {"formula": "Ca3InP3", "space_group": "Pnma", "share_of_atoms": 0.187, "formation_energy_eV_per_atom": -1.169, "structure_is_from": "the Materials Project"}, {"formula": "CaIn2", "space_group": "P6_3/mmc", "share_of_atoms": 0.047, "formation_energy_eV_per_atom": -0.596, "structure_is_from": "the Materials Project"}], "energy_above_that_mixture_meV_per_atom": 86}, "structure": {"cell": {"a": 8.214, "b": 4.296, "c": 8.736, "beta": 121.52}, "sites": [["Ca", "2e", 0.1347, 0.25, 0.433], ["Ca", "2e", 0.2844, 0.25, 0.9443], ["In", "2e", 0.4717, 0.25, 0.3729], ["Sb", "2e", 0.842, 0.25, 0.8542], ["P", "2e", 0.724, 0.25, 0.283]], "relaxed_in": "r²SCAN+rVV10", "before_relaxation": {"source": "a calculated one from the Alexandria database", "space_group": "P2_1/m", "cell": {"a": 8.264, "b": 4.067, "c": 9.127, "beta": 105.71}, "sites": [["Ca", "2e", 0.1539, 0.25, 0.4376], ["Ca", "2e", 0.1871, 0.25, 0.8872], ["In", "2e", 0.4986, 0.25, 0.3522], ["Sb", "2e", 0.7621, 0.25, 0.8235], ["P", "2e", 0.7992, 0.25, 0.3274]]}}, "notes_on_the_results": {"notes": ["The crystal's relaxation moved far from the starting structure.", "Through its 3 P, each Ca shares edges with 3 Ca, and corners with 9 Ca (Ca–P–Ca 85 to 162°). That count leaves out In and Sb.", "The formation energy is relative to fcc Ca, fcc In, rhombohedral Sb and black P (measured enthalpies usually start from red P or else from white P, which lies higher).", "No moments survive from a start with parallel spins."], "on_the_method": {"known_error": "On compounds with a large volume per atom in our tests, it missed measured formation enthalpies by 0.06 eV per atom and volumes by 1.7% on average. Its competing phases and elements may have used any of our builds. Put on one zero, their energies agreed within 0.13 meV per atom in nine of ten, but about one magnetic run in fifty ended in another state."}}, "run_times": {"relaxation_and_ground_state": ["The learned potential PET-MAD, first guess at the structure, which DFT may not use (10 atoms): 13 s on 4 vCPUs (Intel Xeon).", "r²SCAN+rVV10 single point, 2 runs (10 atoms): 14 s (120 k-points, light settings) and 29 s (36 k-points, spin-polarised) on 4 vCPUs (Intel Xeon).", "r²SCAN+rVV10 single point, 2 runs (10 atoms): 7 s (336 k-points) and 10 s (120 k-points, spin-polarised, light settings) on 16 vCPUs.", "r²SCAN+rVV10 relaxation, 2 runs (10 atoms, 144 k-points): 11 s (6 steps) and 54 s (11 steps) on 16 vCPUs.", "r²SCAN+rVV10 single point with band energies (10 atoms, 168 k-points, bands at 249 k-points): 25 s on 16 vCPUs (Intel Xeon).", "r²SCAN+rVV10 single point with density of states (10 atoms, 64 k-points, 512-point k-mesh for the density of states): 10 s on 16 vCPUs (AMD EPYC).", "r²SCAN+rVV10+SOC single point with density of states (10 atoms, 64 k-points, 512-point k-mesh for the density of states): 25 s on 16 vCPUs (AMD EPYC).", "Together these used 42 vCPU-minutes."]}}